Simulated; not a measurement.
{"formula": "SrFe2F6", "space_group": "C2/m", "property": "relaxed structure and formation energy", "method": {"name": "r²SCAN+U (U = 2.5 eV on Fe)", "program": "dft", "known_error": "On oxides and halides with a U in our tests, it missed measured formation enthalpies by 0.03 eV per atom and volumes by 1% on average. Its competing phases and elements may have used any of our builds. Put on one zero, their energies agreed within 0.13 meV per atom in nine of ten, but about one magnetic run in fifty ended in another state."}, "notes": ["DFT took every step of the relaxation. No distortion of lower symmetry was looked for, except any that an order of spins or orbitals brings, so the crystal may be unstable against one.", "The hull is built from a list of measured and predicted phases of these elements, in the same method. Most of those were relaxed by a learned potential and then loosely by DFT, which in a few left the potential's cell as it was.", "The energies of the metals with a U, and of O₂, F₂ and Cl₂, each have a shift that is fitted to measured formation enthalpies.", "In our tests on fluorides of Cr and Co, the method favoured the metal's higher valence by about 0.2 eV per metal atom, which bears on the energy above the hull.", "A label such as F1 counts that element's sites, in the structure's order.", "The formation energy is relative to fcc Sr (ferromagnetic in r²SCAN, unlike the real metal; the moments lower that metal by about 8 meV per Sr atom), Fe's fitted energy and F₂'s fitted energy.", "Our list of phases has no other structure of this formula, so none was compared.", "In our tests on five chlorides and bromides, the gap in r²SCAN with a U was up to 1.5 eV too narrow. We have tested no fluoride, whose gap may be several eV too narrow.", "r²SCAN+U can choose the wrong magnetic order, or give one to a crystal that really has none."], "caution": "Some of these results are doubtful; see the notes after them.", "structure": {"cell": {"a": 5.323, "b": 9.628, "c": 5.188, "beta": 91.04}, "sites": [["Sr", "2a", 0, 0, 0], ["Fe", "4h", 0, 0.3367, 0.5], ["F", "4i", 0.3623, 0, 0.7228], ["F", "8j", 0.1837, 0.1773, 0.2852]], "relaxed_in": "r²SCAN+U (U = 2.5 eV on Fe)", "before_relaxation": {"source": "a calculated one from the Open Quantum Materials Database", "space_group": "C2/m", "cell": {"a": 5.227, "b": 8.337, "c": 5.456, "beta": 91.45}, "sites": [["Sr", "2a", 0, 0, 0], ["Fe", "4h", 0, 0.3575, 0.5], ["F", "4i", 0.375, 0, 0.7726], ["F", "8j", 0.1796, 0.1824, 0.2912]]}}, "values": {"formation_energy_eV_per_atom": -3.069, "energy_above_hull_meV_per_atom": 41, "band_gap_eV": 2.76, "gap_is_direct": false, "least_direct_gap_eV": 3.28, "density_g_per_cm3": 3.91, "volume_Å3_per_atom": 14.77, "magnetic_order": "ferromagnetic", "kind_of_order_is_decided_in_this_method": false, "net_moment_μB_per_formula_unit": 8.0, "dimensions_of_bonding": 3, "is_polar": false, "nearest_neighbours_Å": {"Fe–F": 2.01, "Sr–F": 2.43}, "neighbours": {"Sr": "6 F (2 at 2.43 and 4 at 2.45 Å) [SrF₆ octahedron]", "Fe": "6 F (2 at 2.01, 2 at 2.09 and 2 at 2.14 Å) [FeF₆ octahedron, angles 82 to 95°]", "F1": "2 Fe at 2.09 Å (97° apart) and 1 Sr at 2.43 Å", "F2": "2 Fe at 2.01 and 2.14 Å (98° apart) and 1 Sr at 2.45 Å"}, "shortest_distances_of_other_pairs_Å": {"Fe–Fe": 3.14}, "lowest_mixture_of_other_formulas": [{"formula": "FeF2", "space_group": "P4_2/mnm", "share_of_atoms": 0.667, "formation_energy_eV_per_atom": -2.537, "structure_is_from": "the Materials Project"}, {"formula": "SrF2", "space_group": "Fm-3m", "share_of_atoms": 0.333, "formation_energy_eV_per_atom": -4.254, "structure_is_from": "the Materials Project"}], "energy_above_that_mixture_meV_per_atom": 41}, "notes_on_the_results": {"notes": ["Through its 6 F, Sr shares corners with 12 Fe. Through its 6 F, Fe shares edges with 3 Fe, and corners with 6 Sr.", "The magnetic order is undecided, since the lowest states are too close to rank with confidence.", "The gap depends on the order: in r²SCAN+U and on the same k-points, another state, with opposed spins and no net moment, has a gap that is 0.17 eV wider.", "Occupations of the d shells' natural orbitals, out of 1 for each spin, with U = 2.5 eV on Fe: Fe, majority 1.00 × 4, 0.99 and minority 1.00, 0.10, 0.06, 0.03 × 2.", "The electrons with a U may settle in several states, and this is the lowest that a search found in this cell.", "The band gap runs from the top of the valence bands at the zone-boundary point k = (0, 1, 0) in the minority spin to the bottom of the conduction bands at Γ in the other. The least direct gap within one spin lies at Γ. Here k is in the reciprocal axes of the conventional cell."]}, "run_times": {"relaxation_and_ground_state": ["The learned potential PET-OMat, first guess at the structure, which DFT may not use (9 atoms): 7 s on 4 vCPUs (AMD EPYC).", "r²SCAN+U single point, 21 runs (spin-polarised): from 23 s (18 atoms, 45 k-points, light settings) to 3.6 min (9 atoms, 72 k-points) on 4 vCPUs (Intel Xeon), summing to 19 min.", "r²SCAN+U single point, 7 runs (spin-polarised): from 10 s (18 atoms, 64 k-points, light settings) to 32 s (9 atoms, 384 k-points) on 16 vCPUs (Intel Xeon), summing to 2.7 min.", "r²SCAN+U search for the lowest filling of the orbitals, 4 runs (9 atoms, 3×3×3 k-mesh, spin-polarised, light settings): 23 s to 2.5 min each on 4 vCPUs (Intel Xeon), summing to 4.5 min.", "r²SCAN+U single point, 27 runs: from 5 s (9 atoms, 36 k-points, spin-polarised, light settings) to 45 s (18 atoms, 24 k-points, spin-polarised, light settings) on 4 vCPUs (Intel Xeon), summing to 9.8 min.", "r²SCAN+U single point, 20 runs (spin-polarised): from 8 s (18 atoms, 32 k-points, light settings) to 29 s (18 atoms, 150 k-points) on 16 vCPUs, summing to 5.2 min.", "r²SCAN+U relaxation, 14 runs: from 8 s (18 atoms, 36 k-points, spin-polarised, 2 steps) to 53 s (18 atoms, 45 k-points, spin-polarised, 13 steps) on 16 vCPUs, summing to 6.7 min.", "r²SCAN+U relaxation (9 atoms, 48 k-points, spin-polarised, 5 steps): 68 s on 4 vCPUs (Intel Xeon).", "r²SCAN+U relaxation, 2 runs (9 atoms, spin-polarised): 9 s (72 k-points, 2 steps) and 19 s (144 k-points, 4 steps) on 16 vCPUs.", "r²SCAN+U single point with band energies, 2 runs (9 atoms, 360 k-points, spin-polarised): 10 s (bands at 151 k-points) and 20 s (bands at 11 k-points) on 16 vCPUs.", "Together these used 6.5 vCPU-hours."]}}